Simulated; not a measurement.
{"formula": "As2S3", "space_group": "P-1", "property": "Seebeck coefficient against doping and temperature", "of": {"carriers": "electrons"}, "method": {"name": "Boltzmann equation at a constant relaxation time, on r²SCAN's bands with spin–orbit coupling and without rVV10", "program": "The DFT code and BoltzTraP2 26.3.1", "known_error": "In our only tests with gaps over 1 eV in r²SCAN, on three oxides and TiCoSb, whose gaps reach 2.2 eV, it fell short of all 14 measured coefficients, typically by a third. Our checks add no k-points between the lines that a note describes, so a value can occasionally be off by several times what they show, above all where many bands cross near an edge, as in a supercell."}, "notes": ["Each mass is that of one parabolic band with as many electrons and the same conductivity or Seebeck coefficient.", "The values without an axis are for grains of all orientations side by side. In so low a symmetry the axes are the conductivity's principal ones, which are found anew at each doping and temperature.", "While one sign of carrier conducts, the coefficient depends on how the relaxation time changes with energy, and not on its length. The second set of values has scattering in proportion to the density of states, which in doped crystals missed measurements by more, nearly always falling short, and sometimes had the wrong sign.", "The highest power factor is sought among the dopings of 10¹⁷ to 10²¹ per cm³ that give the coefficient the carriers' own sign, and leave the Fermi level within 0.5 eV of the gap.", "Doping only moves the Fermi level in the static crystal's bands, which is crude at 10²¹ per cm³. Phonon drag and polarons are left out, and whether the crystal can be so doped or so heated isn't calculated.", "The remaining notes are on the crystal's structure and ground state.", "A real form can lie above another if it is made at high pressure or temperature. DFT can also misrank two forms, as r²SCAN puts rutile above anatase, and hcp Co above bcc.", "The gap in r²SCAN+rVV10 is typically 20 to 30% too narrow, by our tests."], "structure": {"cell": {"a": 5.759, "b": 8.807, "c": 10.266, "alpha": 77.9, "beta": 76.19, "gamma": 89.85}, "sites": [["As", "2i", 0.0648, 0.1369, 0.3318], ["As", "2i", 0.1881, 0.8271, 0.1626], ["As", "2i", 0.3766, 0.6764, 0.8339], ["As", "2i", 0.3911, 0.3616, 0.6723], ["S", "2i", 0.0543, 0.2759, 0.6262], ["S", "2i", 0.0985, 0.0804, 0.1213], ["S", "2i", 0.2475, 0.4236, 0.881], ["S", "2i", 0.2427, 0.3802, 0.2523], ["S", "2i", 0.311, 0.7761, 0.6228], ["S", "2i", 0.4986, 0.1182, 0.7556]], "relaxed_in": "r²SCAN+rVV10", "starting_structure": "a measured one from the Crystallography Open Database"}, "values": {"net_doping_per_cm3": [1e+18, 1e+19, 1e+20, 1e+21], "seebeck_coefficient_microvolt_per_K": {"300 K": [-585, -387, -200, -48], "600 K": [-672, -473, -278, -97], "900 K": [-721, -523, -326, -140]}, "seebeck_coefficient_with_scattering_by_density_of_states_microvolt_per_K": {"300 K": [-524, -326, -137, -8], "600 K": [-610, -412, -217, -44], "900 K": [-663, -465, -268, -85]}, "seebeck_coefficient_by_axis_microvolt_per_K": {"best conducting": {"300 K": [-574, -377, -189, -32], "600 K": [-655, -457, -261, -77], "900 K": [-702, -503, -306, -118]}, "second": {"300 K": [-590, -393, -206, -59], "600 K": [-681, -483, -287, -107], "900 K": [-729, -531, -334, -146]}, "third": {"300 K": [-624, -427, -239, -72], "600 K": [-710, -512, -315, -128], "900 K": [-758, -559, -362, -173]}}, "conductivity_over_relaxation_time_1e18_per_ohm_m_s": {"300 K": [0.029, 0.29, 2.8, 19], "600 K": [0.021, 0.21, 2.1, 15], "900 K": [0.016, 0.15, 1.5, 12]}, "conductivity_over_relaxation_time_by_axis_1e18_per_ohm_m_s": {"best conducting": {"300 K": [0.055, 0.55, 5.1, 30], "600 K": [0.036, 0.36, 3.4, 22], "900 K": [0.024, 0.24, 2.3, 17]}, "second": {"300 K": [0.022, 0.22, 2.1, 16], "600 K": [0.017, 0.17, 1.6, 13], "900 K": [0.013, 0.13, 1.3, 10]}, "third": {"300 K": [0.011, 0.11, 1.2, 12], "600 K": [0.011, 0.11, 1.1, 10], "900 K": [0.0098, 0.098, 0.97, 8.8]}}, "undoped_seebeck_coefficient_microvolt_per_K": {"900 K": null}, "undoped_seebeck_coefficient_with_scattering_by_density_of_states_microvolt_per_K": {"900 K": 324}, "undoped_seebeck_coefficient_by_axis_microvolt_per_K": {"best conducting": {"900 K": -53}, "second": {"900 K": 136}, "third": {"900 K": -194}}, "undoped_conductivity_over_relaxation_time_1e18_per_ohm_m_s": {"900 K": 2.4e-05}, "undoped_conductivity_over_relaxation_time_by_axis_1e18_per_ohm_m_s": {"best conducting": {"900 K": 3.5e-05}, "second": {"900 K": 2.1e-05}, "third": {"900 K": 1.6e-05}}, "undoped_carriers_of_each_sign_per_cm3": {"900 K": 780000000000000.0}, "fermi_level_above_the_conduction_band_bottom_eV": {"300 K": [-0.11, -0.05, 0.02, 0.14], "600 K": [-0.29, -0.17, -0.04, 0.11], "900 K": [-0.49, -0.31, -0.13, 0.08]}, "conductivity_mass_in_electron_masses": {"300 K": [0.96, 0.96, 1.0, 1.5], "600 K": [1.3, 1.3, 1.4, 1.9], "900 K": [1.8, 1.8, 1.9, 2.4]}, "seebeck_mass_in_electron_masses": {"300 K": [2.0, 2.0, 2.1, 1.6], "600 K": [2.0, 2.0, 2.0, 1.7], "900 K": [1.9, 1.9, 1.9, 1.8]}, "highest_power_factor_over_relaxation_time_1e10_W_per_m_K2_s": {"300 K": 12, "600 K": 20, "900 K": 25}, "doping_at_that_power_factor_per_cm3": {"300 K": 2e+20, "600 K": 3e+20, "900 K": 6e+20}, "seebeck_coefficient_at_that_power_factor_microvolt_per_K": {"300 K": -144, "600 K": -181, "900 K": -183}, "gap_of_these_bands_eV": 2.05}, "ground_state": {"method": "r²SCAN+rVV10", "program": "dft", "energy_above_hull_meV_per_atom": 6, "magnetic_order": "none"}, "notes_on_the_results": {"notes": ["The bands have a gap of 2.05 eV, against a gap of 2.05 eV without spin–orbit coupling.", "Within 0.3 eV of their bottom, the conduction bands have minima at a point near k = (−0.36, 0.4, 0.03) (2 valleys), at a point near k = (0.32, 0.17, 0.39) (2 valleys, 0.06 eV higher), at a point near k = (0.32, 0.48, 0.17) (2 valleys, 0.21 eV higher), at a point near k = (0.29, 0.42, 0.58) (2 valleys, 0.23 eV higher) and further off at other points. Here k is in the reciprocal axes of the conventional cell. Valleys with a barrier of under 15 meV between them count as one. Where two bands cross, the interpolation can make the crossing look like a valley.", "The sums count the calculated bands' states within 1.2 eV of the band edges, with BoltzTraP2's limit on the Fermi function's argument (fd._FD_XMAX) set to 60. For the second set, our script finds the mean squared velocity at each energy in bins of 0.005 meV, on up to eight randomly shifted k-meshes.", "BoltzTraP2 interpolated the bands from 1,144 k-points that symmetry leaves distinct, and misses further points near the edges by about 1 meV. The crystal's lattice planes lie up to 9.7 Å apart, so each k-point near a band edge was put on a line of 12 across the zone, at right angles to those planes. As a check, the sums were repeated with lines of half as many, and with a Fourier series that is smoother from one line to the next, each time with other random shifts. That changes the given tables of Seebeck coefficients and conductivities by 5% or less, with a coefficient's size taken as at least 86 μV/K and at most 500. Any that it changes by over 5%, or doesn't give, is null, as is an axis's coefficient wherever its conductivity is. So is any mass or power factor that rests on one, or itself changes by over 10%, or whose best doping isn't settled.", "The undoped values hang on the gap, and the coefficient above all on the assumption that electrons and holes have the same relaxation time. At 900 K they hold only for a perfect crystal, since a real one's defects can outnumber so few carriers. At 300 and 600 K so few carriers cross the gap that they aren't given.", "The remaining notes are on the crystal's structure and ground state.", "The crystal lies 6 meV per atom above another structure of this formula, a measured one (COD 9008211) in space group P2_1/c."]}, "run_times": {"this_property": ["r²SCAN single point (20 atoms, 24 k-points): 14 s on 4 vCPUs (AMD EPYC).", "r²SCAN single point (20 atoms, 84 k-points): 11 s on 16 vCPUs (AMD EPYC).", "r²SCAN single point with band energies, 3 runs (20 atoms, 24 k-points): from 8 s (bands at 30 k-points) to 17 s (bands at 85 k-points) on 16 vCPUs (AMD EPYC), summing to 34 s.", "r²SCAN+SOC single point with band energies, 8 runs (20 atoms, 24 k-points): from 42 s (bands at 43 k-points) to 4.3 min (bands at 185 k-points) on 16 vCPUs, summing to 20 min.", "BoltzTraP2, band interpolation and Boltzmann transport, 3 runs (20 atoms, 19 bands): from 19 s (865 irreducible k-points) to 44 s (1,144 irreducible k-points) on 4 vCPUs, summing to 85 s.", "BoltzTraP2, band interpolation and search for valleys (20 atoms, 19 bands, 408 irreducible k-points): 3 s on 4 vCPUs (Intel Xeon).", "Together these used 5.7 vCPU-hours."]}}